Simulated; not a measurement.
{"formula": "Mg3ZrCu4", "space_group": "R-3m", "property": "electric field gradients and quadrupole couplings", "method": {"name": "r²SCAN", "program": "dft", "known_error": "In our tests on 74 crystals, 83 quadrupole couplings of various elements lay typically 10% from the measured ones, and within 25% four times in five, though small ones can be far off."}, "caution": "Some of these results are doubtful; see the notes after them.", "values": {"sites": null}, "structure": {"cell": {"a": 4.454, "c": 22.002}, "sites": [["Mg", "3a", 0, 0, 0], ["Mg", "6c", 0, 0, 0.2521], ["Zr", "3b", 0, 0, 0.5], ["Cu", "6c", 0, 0, 0.1244], ["Cu", "6c", 0, 0, 0.3766]], "relaxed_in": "r²SCAN", "starting_structure": "a calculated one from the Alexandria database"}, "ground_state": {"method": "r²SCAN", "program": "dft", "energy_above_hull_meV_per_atom": 65, "magnetic_order": "none"}, "notes_on_the_results": {"notes": ["The gradients are for atoms at rest. Vzz is the tensor's principal value of largest size, in 10²¹ V/m², and η its asymmetry. C_Q is the size of eQVzz/h, for ⁶³Cu, which has spin 3/2 and Q = −220 mb (Stone, IAEA, INDC(NDS)-0833, 2021). A site's number counts its element's sites in the structure's order. None is given as a value, since a gradient at Cu didn't settle.", "At Cu1, Vzz = −0.26 along c (towards a neighbouring Mg) and η = 0, so ⁶³Cu has C_Q = 1.38 MHz and its NQR line at 0.688 MHz. A coarser mesh of k-points changes it by 9%.", "The gradient at Cu2 didn't settle, since its Vzz of about +0.24 changes by 0.08 on a coarser mesh of k-points.", "By Löwdin's projections, Cu1's d orbitals hold 9.74 electrons, and dxy + dx²−y² − (dxz + dyz)/2 − dz² is −0.03, with z along the axis of Vzz. These counts move charge from anions to cations, so they compare only between sites with like neighbours, and to about 0.03 electron. A positive imbalance makes Vzz more positive, but uneven p orbitals, which aren't counted, often outweigh it.", "Vzz at other sites: Mg1 +0.37, Mg2 +0.11, Zr −0.98.", "At another element's site that isn't called unsure, a coarser mesh of k-points may change the gradient by up to a quarter, or by 0.04 × 10²¹ V/m² where it is small."]}, "run_times": {"this_property": ["r²SCAN single point with electric field gradients (8 atoms, 2,916 k-points): 15 s on 16 vCPUs (AMD EPYC).", "r²SCAN single point with electric field gradients (8 atoms, 1,372 k-points): 28 s on 4 vCPUs (AMD EPYC).", "r²SCAN single point (8 atoms, 864 k-points): 22 s on 4 vCPUs (AMD EPYC).", "Together these used 7.3 vCPU-minutes."]}}